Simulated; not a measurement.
{"layers_of": "NH3", "formula": "H3N", "series": "Only the coverage changes.", "face": "NiSi(010)", "about": "Part of a network of reactions for the thermal atomic layer deposition of NiSi on itself. The slab was cut from the crystal at rev-vdW-DF2's lattice (a = 5.156, b = 3.364, c = 5.600 Å), and is 6.7 Å thick, with its lowest 40% of atoms held and Ni and Si outermost. In rev-vdW-DF2 its surface energy is 16% above that of the lowest face that was tried, (111), at chemical potentials midway between those of the film's equilibria with its two neighbouring solids. In rev-vdW-DF2's tests of this slab with Cl, CO and an adatom, a finer k-mesh than the energies' moved an energy of adsorption by up to 0.01 eV (0.9%), a wider cell (where the site was the same) by 0.05 eV (3.9%), and more held layers by 0.03 eV (2.3%), where the percentages are of those energies' mean size. Large adsorbates in the wide cell also shift the top atoms sideways, by up to 0.5 Å, which those tests don't cover. ", "method": "Plane-wave PAW DFT in our DFT code. rev-vdW-DF2 made the structures and vibrations, from starts that learned potentials proposed, and r²SCAN+rVV10, optB88-vdW and RPBE are single points on those structures. optB88-vdW is close kin to rev-vdW-DF2, so their agreement shows little. RPBE has no dispersion, so it binds large fragments too weakly, to the slab and to each other. A star marks what is adsorbed. Energies are electronic, with no zero-point energy unless they say so. PET-MAD ran with D3 dispersion. The slab is Ni40Si40, with its lowest 32 atoms held, in a cell of 1.16 nm² by 22.5 Å, with a dipole correction. Its k-mesh is 2×2 shifted for structures and 3×3 shifted for energies, which are extrapolated from a Gaussian smearing of 0.2 eV. Each energy had a search for lower electronic states. rev-vdW-DF2's also tested for a magnet, and the other methods have spin only where it found one. Each layer is the lowest that was found with every copy whole and touching the slab, and with no atom of the slab over about 1.8 Å from its site. It has to repeat with the cell, so an order that doesn't fit is missed. Copies may not come within bonding distance, of about 1.25 single bonds, except by metal, Si or B atoms, or as bare P. Nothing here tests a layer against breaking up, or against a compound of the film.", "known_errors": ["Against 9 binding energies of H, O and small molecules on Ru, Rh and Ir, derived from measurements, the mean absolute error was 0.33 eV (29% of the mean size) in rev-vdW-DF2, 0.49 (43%) in r²SCAN+rVV10, 0.33 (29%) in optB88-vdW and 0.29 (25%) in RPBE. In rev-vdW-DF2, all of them were too strong. RPBE's error is mostly that of NH₃ and two alkanes, which it binds too weakly or not at all. In rev-vdW-DF2, 7 differences between them of over 0.2 eV (0.61 on average) were 25% off, and 100% had the right sign. So rev-vdW-DF2 missed our pass mark (0.2 eV and 25%, with differences under 50% off and 85% right in sign). Trends between faces are barely tested. No measured case had a halogen, a precursor or a large ligand, or was on Mo or a compound.", "Against the 7 densest layers seen in vacuum on Ru and Rh, the mean absolute error was 0.10 of a layer (17% of the mean size) in rev-vdW-DF2, 0.14 (23%) in r²SCAN+rVV10, 0.10 (17%) in optB88-vdW and 0.08 (14%) in RPBE. Ours end where one more molecule binds by under 30 kT, partly at assumed temperatures, and Cl's and Br's were 56% and 31% too dense in rev-vdW-DF2, though slow sticking may limit the measured ones. Against 2 measured falls of binding with coverage on Ru, the mean absolute error was 0.18 eV (41% of the mean size) in rev-vdW-DF2, 0.15 (34%) in r²SCAN+rVV10, 0.18 (40%) in optB88-vdW and 0.07 (16%) in RPBE. So rev-vdW-DF2 met our pass mark (20% in the layers, and 0.2 eV and 50% in the falls). No measured case was of a large ligand, or on Mo or a compound.", "For 42 random fragments and faces, a search twice as long from another seed differed by 0.010 eV a copy on average over 216 counts (4% of their mean change with coverage), and 0.24 at worst, where no atom of the slab had moved by over 0.8 Å. Where one had, it was 0.037 eV a copy on average over 69 counts (11% of their mean change with coverage), and 0.23 at worst.", "In 54 random cases with no spin in the narrower cells, VASP's r²SCAN+rVV10 gave the changes in a copy's mean energy with coverage within 0.011 eV of this program's on average (2.4% of their mean size), and 0.05 eV at worst."], "search": "At each count the learned potential PET-MAD began 64 to 96 relaxations, of ordered and random arrangements and of changes to the lowest. Another learned potential also ranked the lowest, with short anneals. DFT relaxed up to 4 of each count, and a lower one may exist.", "reaction": "NH3(g) → NH3*", "how_to_read": "A further copy's energy is the mean for those added since the row before. Structures have z from the clean slab's highest atom, and leave out H. Distances between copies leave out H. Only the last listed copy vibrates, with everything else still, and it needn't be a typical one.", "clean_face_in_rev-vdW-DF2": {"sides_Å": [[11.2, 0.0], [-5.6, 10.31]], "repeats_of_its_smallest_cell": 4, "work_function_eV": 5.01, "highest_atoms_Å": "Si 0.46 4.22 -1.63; Si 6.07 4.22 -1.63; Si 0.46 9.38 -1.63; Si 6.07 9.37 -1.63; Si 2.33 1.64 -1.63; Si 7.93 1.64 -1.63; Si 2.33 6.80 -1.62; Si -3.27 6.80 -1.63; Ni 4.52 2.54 -1.64; Ni -1.08 2.54 -1.64; Ni 4.52 7.70 -1.64; Ni -1.08 7.70 -1.64; Ni 3.88 5.13 -1.64; Ni -1.72 5.12 -1.64; Ni 3.88 10.28 -1.64; Ni -1.72 10.28 -1.65; Si 5.20 0.91 -0.01; Si -0.39 0.91 -0.01; Si 5.21 6.07 -0.01; Si -0.39 6.07 -0.01; Si 3.19 3.49 0.00; Si 8.79 3.49 0.00; Si 3.19 8.65 0.00; Si -2.41 8.65 0.00; Ni 1.06 2.65 -0.09; Ni 6.66 2.65 -0.09; Ni 1.06 7.81 -0.09; Ni 6.66 7.81 -0.09; Ni 1.74 0.07 -0.09; Ni 7.34 0.07 -0.09; Ni 1.74 5.23 -0.09; Ni 7.34 5.23 -0.09"}, "layers": [{"copies": 1, "per_nm²": 0.9, "each_further_copy_eV": {"rev-vdW-DF2": -1.11, "r²SCAN+rVV10": -1.31, "optB88-vdW": -1.07, "RPBE": -0.6, "range": "0.71 eV, 69% of their mean size (0.24 eV without RPBE)", "signs": "agree"}, "in_rev-vdW-DF2": {"copies_by_their_bonds": {"N to 1 Si": 1}, "bonds_to_the_slab_Å": {"N–Si": "1.97"}, "mean_bader_charge_e": -0.03, "work_function_eV": 4.22, "largest_move_of_a_slab_atom_Å": 0.1, "the_last_copy's_wavenumbers_cm-1": "121 150 155 354 714 729 1254 1531 1541 3187 3291 3375", "structure_Å": "N -1.10 5.95 1.75"}}, {"copies": 4, "per_nm²": 3.5, "each_further_copy_eV": {"rev-vdW-DF2": -0.87, "r²SCAN+rVV10": -1.03, "optB88-vdW": -0.82, "RPBE": -0.33, "range": "0.70 eV, 92% of their mean size (0.21 eV without RPBE)", "signs": "agree"}, "mean_of_all_copies_eV": {"rev-vdW-DF2": -0.93, "r²SCAN+rVV10": -1.1, "optB88-vdW": -0.89, "RPBE": -0.4}, "in_rev-vdW-DF2": {"copies_by_their_bonds": {"N to 1 Si": 4}, "bonds_to_the_slab_Å": {"N–Si": "1.97"}, "to_the_nearest_other_copy_Å": "5.16", "mean_bader_charge_e": -0.11, "work_function_eV": 2.64, "largest_move_of_a_slab_atom_Å": 0.1, "the_last_copy's_wavenumbers_cm-1": "132 154 186 347 724 730 1210 1504 1521 3111 3186 3367", "structure_Å": "N 4.44 0.82 1.74; N 4.44 5.97 1.74; N -1.16 5.97 1.74; N 10.04 0.81 1.74"}}, {"copies": 6, "per_nm²": 5.2, "each_further_copy_eV": {"rev-vdW-DF2": -0.3, "r²SCAN+rVV10": -0.37, "optB88-vdW": -0.3, "RPBE": 0.25, "range": "0.62 eV, 203% of their mean size (0.07 eV without RPBE)", "signs": "differ, but only by RPBE's"}, "mean_of_all_copies_eV": {"rev-vdW-DF2": -0.72, "r²SCAN+rVV10": -0.86, "optB88-vdW": -0.69, "RPBE": -0.18}, "in_rev-vdW-DF2": {"copies_by_their_bonds": {"N to 1 Si": 4, "N to 1 Ni": 2}, "bonds_to_the_slab_Å": {"N–Ni": "2.11", "N–Si": "1.98 to 1.99"}, "to_the_nearest_other_copy_Å": "3.06 to 3.50", "mean_bader_charge_e": -0.11, "work_function_eV": 2.33, "largest_move_of_a_slab_atom_Å": 0.19, "the_last_copy_is_bonded": "N to 1 Ni", "the_last_copy's_wavenumbers_cm-1": "118 168 252 272 494 553 1048 1549 1589 3158 3312 3377", "structure_Å": "N 4.39 0.98 1.72; N 4.44 5.87 1.69; N 9.99 0.98 1.72; N -1.16 5.87 1.69; N 6.22 8.33 2.08; N 0.62 8.33 2.08"}}, {"copies": 8, "per_nm²": 6.9, "each_further_copy_eV": {"rev-vdW-DF2": -0.25, "r²SCAN+rVV10": -0.3, "optB88-vdW": -0.26, "RPBE": 0.34, "range": "0.64 eV, 223% of their mean size (0.05 eV without RPBE)", "signs": "differ, but only by RPBE's"}, "mean_of_all_copies_eV": {"rev-vdW-DF2": -0.6, "r²SCAN+rVV10": -0.72, "optB88-vdW": -0.58, "RPBE": -0.05}, "in_rev-vdW-DF2": {"copies_by_their_bonds": {"N to 1 Si": 4, "N to 1 Ni": 4}, "bonds_to_the_slab_Å": {"N–Ni": "2.12", "N–Si": "2.00"}, "to_the_nearest_other_copy_Å": "3.02", "mean_bader_charge_e": -0.11, "work_function_eV": 2.2, "largest_move_of_a_slab_atom_Å": 0.16, "the_last_copy_is_bonded": "N to 1 Ni", "the_last_copy's_wavenumbers_cm-1": "114 172 246 273 486 542 1039 1546 1587 3175 3304 3361", "structure_Å": "N -1.24 6.02 1.68; N 4.36 6.02 1.68; N 9.96 0.87 1.68; N 6.24 8.36 2.05; N 6.24 3.20 2.05; N 4.36 0.87 1.68; N 0.64 8.35 2.05; N 0.64 3.20 2.05"}}], "denser_layers": "With 9 copies PET-MAD's relaxations left no such layer: a copy rose out of contact with the slab (32 starts). DFT didn't try that count. So the last row is where the search ended, and a real layer may saturate before or after it.", "whether_the_methods_agree_on_further_copies": {"margin_eV": 0.05, "on_each_member's_sign": {"agree": 2, "disagree": 2}, "on_each_pair's_order": {"agree": 5, "disagree": 0, "too_close_to_tell": 1}}, "run_times": ["a search for a fragment's layers with the learned potential PET-MAD (128 atoms): 2,459 s on 16 vCPUs (Intel Xeon).", "anneals by molecular dynamics, and relaxations with a learned potential, and not DFT, 4 runs (84 to 112 atoms): 24 to 100 s each on one shared H100.", "relaxations with a learned potential, and not DFT, 4 runs (84 to 112 atoms): 1 to 2 s each on one shared H100.", "rev-vdW-DF2 relaxation of a slab in our DFT code, 13 runs (80 to 112 atoms): 40 to 198 s each on 16 vCPUs (AMD EPYC, Intel Xeon).", "rev-vdW-DF2 single point on a slab in our DFT code, with a search for lower electronic states, 6 runs (80 to 112 atoms): 25 to 540 s each on 16 vCPUs (AMD EPYC, Intel Xeon).", "r²SCAN+rVV10 single point on a slab in our DFT code, with a search for lower electronic states, 5 runs (80 to 112 atoms): 127 to 244 s each on 16 vCPUs (AMD EPYC, Intel Xeon).", "optB88-vdW single point on a slab in our DFT code, with a search for lower electronic states, 5 runs (80 to 112 atoms): 48 to 115 s each on 16 vCPUs (AMD EPYC, Intel Xeon).", "RPBE single point on a slab in our DFT code, with a search for lower electronic states, 5 runs (80 to 112 atoms): 24 to 70 s each on 16 vCPUs (AMD EPYC, Intel Xeon).", "rev-vdW-DF2 force constants of an adsorbate by finite differences in our DFT code, 4 runs (84 to 112 atoms): 284 to 632 s each on 16 vCPUs (AMD EPYC, Intel Xeon)."]}